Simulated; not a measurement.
{"series": "Wet etching of [Al(OH)₃–NH₂]⁻, with 3 further water molecules", "what_changes": "the etchant", "about": "These values are gathered from the members' own records, and the series may have further members that aren't given here. A pair of members is compared in the methods that have both. The methods disagree on it if two put it in opposite orders, each by more than any stated margin, and it's otherwise too close to tell if one is within that margin. Signs are counted likewise. A percentage is null where the mean size is within the margin. Agreement between methods doesn't show that they're right.", "quantities": [{"quantity": "the free-energy barrier at 25 °C, in kJ/mol, as the largest rise from the separate reactants, their complex or an intermediate", "methods_and_checks": ["Each cluster is a free molecule, whose name gives the bond that breaks after a dash, or as atoms 1 and 2 of its SMILES, and one step's rate isn't a film's etch rate. The functionals' values are def2-TZVPD single points by PySCF 2.15.1, in SMD water unless another continuum is named, on B3LYP-D4's structures, which a learned potential proposed, and with B3LYP-D4's vibrations. Any CCSD(T) is Psi4 1.11's DLPNO, with MP2's correction to the basis limit and ωB97M-V's solvation. The separate reactants are the cluster alone, and the etchant with its waters, each at 1 mol/L but for water, which is pure. Every method's barrier is along the path whose top is the lowest found by ωB97M-V, though it may start from a minimum beside that path, and every method's highest free energy is on that same path, which needn't be the lowest by the other methods. These calculations missed their check against measurements. ωB97M-V's barriers are 13 kJ/mol (17%) off on average for molecules in water, and order 49 of 53 clearly different pairs rightly, but its differences are about as far off as the measured ones are large. Against films' etch rates it's 27 kJ/mol (30%) off for Si, Ge and their compounds, and 44 (54%) too low for metals' oxides. It orders only 24 of 35 clear pairs of films rightly, and wrongly makes nitride faster than silica in dilute HF, and Ge slower than Si in H₂O₂.", "A metal starts with at most four neighbours here, fewer than it has in many solids, and so may react far more easily than its film. Its levels include its uptake of water, which is taken to be fast, so they aren't like for like with a nonmetal's. It can take up only the case's own few waters, which it shares with any second metal, so it may still have too few.", {"for": ["OH⁻", "H₃O⁺ (hydrolysis)"], "about": "Water's own path also runs in such a bath, so a barrier above water's doesn't mean that this etchant slows the step."}, {"for": ["HF with H₃O⁺", "HCl"], "about": "The etchant's parts start together, and the cost of bringing them together from a dilute bath is left out."}], "members": [{"member": "water", "note": "Hydrolysis.", "ωB97M-V": 5.9, "PBE0-D3(BJ)": 5.4, "r²SCAN-D4": 9.4, "LC-ωPBE-D3(BJ)": 8.0, "CCSD(T)": 3.5, "ωB97M-V in C-PCM": 0.0}, {"member": "OH⁻", "note": "Hydrolysis. Its record lists a doubt.", "ωB97M-V": 6.4, "PBE0-D3(BJ)": 7.7, "r²SCAN-D4": 7.9, "LC-ωPBE-D3(BJ)": 9.0, "CCSD(T)": 7.1, "ωB97M-V in C-PCM": 3.5}, {"member": "H₃O⁺ (hydrolysis)", "note": "Hydrolysis.", "ωB97M-V": 29.1, "PBE0-D3(BJ)": 26.5, "r²SCAN-D4": 29.5, "LC-ωPBE-D3(BJ)": 31.1, "CCSD(T)": 30.5, "ωB97M-V in C-PCM": 24.6}, {"member": "HF", "note": "Binding first.", "ωB97M-V": 13.0, "PBE0-D3(BJ)": 12.7, "r²SCAN-D4": 14.4, "LC-ωPBE-D3(BJ)": 16.2, "CCSD(T)": 15.8, "ωB97M-V in C-PCM": 16.3}, {"member": "F⁻", "note": "Binding first. Its record lists a doubt.", "ωB97M-V": 38.7, "PBE0-D3(BJ)": 47.8, "r²SCAN-D4": 39.4, "LC-ωPBE-D3(BJ)": 42.9, "CCSD(T)": 44.8, "ωB97M-V in C-PCM": 53.2}, {"member": "HF₂⁻", "note": "Binding first. Its record lists a doubt.", "ωB97M-V": 12.6, "PBE0-D3(BJ)": 18.9, "r²SCAN-D4": 13.5, "LC-ωPBE-D3(BJ)": 15.3, "CCSD(T)": 14.7, "ωB97M-V in C-PCM": 15.0}, {"member": "HF with H₃O⁺", "note": "Binding first. Its zero leaves out the coming together of HF and H₃O⁺ from a dilute bath, whose free energy is +21 kJ/mol by ωB97M-V at 1 mol/L, from three waters round each.", "ωB97M-V": 28.0, "PBE0-D3(BJ)": 24.9, "r²SCAN-D4": 28.4, "LC-ωPBE-D3(BJ)": 29.6, "CCSD(T)": 29.4, "ωB97M-V in C-PCM": 23.6}, {"member": "H₃PO₄", "note": "Binding first.", "ωB97M-V": 22.0, "PBE0-D3(BJ)": 22.6, "r²SCAN-D4": 24.0, "LC-ωPBE-D3(BJ)": 25.3}, {"member": "HCl", "note": "Binding first. Its zero leaves out the coming together of Cl⁻ and H₃O⁺ from a dilute bath, whose free energy is +22 kJ/mol by ωB97M-V at 1 mol/L, from three waters round each.", "ωB97M-V": 39.6, "PBE0-D3(BJ)": 45.3, "r²SCAN-D4": 42.2, "LC-ωPBE-D3(BJ)": 41.6, "CCSD(T)": 40.0, "ωB97M-V in C-PCM": 35.6}, {"member": "H₂O₂, keeping its O–O bond", "note": "Binding first.", "ωB97M-V": 42.8, "PBE0-D3(BJ)": 39.3, "r²SCAN-D4": 40.1, "LC-ωPBE-D3(BJ)": 42.8, "CCSD(T)": 43.7, "ωB97M-V in C-PCM": 43.1}]}, {"quantity": "the path's highest free energy above the separate reactants at 25 °C, in kJ/mol", "methods_and_checks": ["Each cluster is a free molecule, whose name gives the bond that breaks after a dash, or as atoms 1 and 2 of its SMILES, and one step's rate isn't a film's etch rate. The functionals' values are def2-TZVPD single points by PySCF 2.15.1, in SMD water unless another continuum is named, on B3LYP-D4's structures, which a learned potential proposed, and with B3LYP-D4's vibrations. Any CCSD(T) is Psi4 1.11's DLPNO, with MP2's correction to the basis limit and ωB97M-V's solvation. The separate reactants are the cluster alone, and the etchant with its waters, each at 1 mol/L but for water, which is pure. Every method's barrier is along the path whose top is the lowest found by ωB97M-V, though it may start from a minimum beside that path, and every method's highest free energy is on that same path, which needn't be the lowest by the other methods. These calculations missed their check against measurements. ωB97M-V's barriers are 13 kJ/mol (17%) off on average for molecules in water, and order 49 of 53 clearly different pairs rightly, but its differences are about as far off as the measured ones are large. Against films' etch rates it's 27 kJ/mol (30%) off for Si, Ge and their compounds, and 44 (54%) too low for metals' oxides. It orders only 24 of 35 clear pairs of films rightly, and wrongly makes nitride faster than silica in dilute HF, and Ge slower than Si in H₂O₂.", "A metal starts with at most four neighbours here, fewer than it has in many solids, and so may react far more easily than its film. Its levels include its uptake of water, which is taken to be fast, so they aren't like for like with a nonmetal's. It can take up only the case's own few waters, which it shares with any second metal, so it may still have too few.", {"for": ["OH⁻", "H₃O⁺ (hydrolysis)"], "about": "Water's own path also runs in such a bath, so a barrier above water's doesn't mean that this etchant slows the step."}, {"for": ["HF with H₃O⁺", "HCl"], "about": "The etchant's parts start together, and the cost of bringing them together from a dilute bath is left out."}], "members": [{"member": "water", "ωB97M-V": -45.1, "PBE0-D3(BJ)": -44.9, "r²SCAN-D4": -52.9, "LC-ωPBE-D3(BJ)": -43.4, "CCSD(T)": -42.2, "ωB97M-V in C-PCM": -48.2}, {"member": "OH⁻", "ωB97M-V": -4.0, "PBE0-D3(BJ)": 1.6, "r²SCAN-D4": -8.5, "LC-ωPBE-D3(BJ)": 3.5, "CCSD(T)": -0.3, "ωB97M-V in C-PCM": 3.4}, {"member": "H₃O⁺ (hydrolysis)", "ωB97M-V": -76.6, "PBE0-D3(BJ)": -79.5, "r²SCAN-D4": -84.4, "LC-ωPBE-D3(BJ)": -73.6, "CCSD(T)": -75.0, "ωB97M-V in C-PCM": -98.6}, {"member": "HF", "ωB97M-V": -59.6, "PBE0-D3(BJ)": -58.8, "r²SCAN-D4": -66.9, "LC-ωPBE-D3(BJ)": -60.7, "CCSD(T)": -54.4, "ωB97M-V in C-PCM": -55.8}, {"member": "F⁻", "ωB97M-V": 28.9, "PBE0-D3(BJ)": 39.5, "r²SCAN-D4": 20.1, "LC-ωPBE-D3(BJ)": 36.3, "CCSD(T)": 40.1, "ωB97M-V in C-PCM": 48.1}, {"member": "HF₂⁻", "ωB97M-V": -11.8, "PBE0-D3(BJ)": -12.8, "r²SCAN-D4": -27.9, "LC-ωPBE-D3(BJ)": -9.2, "CCSD(T)": 2.3, "ωB97M-V in C-PCM": -7.4}, {"member": "HF with H₃O⁺", "ωB97M-V": -112.6, "PBE0-D3(BJ)": -108.9, "r²SCAN-D4": -115.4, "LC-ωPBE-D3(BJ)": -108.8, "CCSD(T)": -111.9, "ωB97M-V in C-PCM": -134.6}, {"member": "H₃PO₄", "ωB97M-V": -82.1, "PBE0-D3(BJ)": -86.9, "r²SCAN-D4": -92.5, "LC-ωPBE-D3(BJ)": -85.0, "ωB97M-V in C-PCM": -87.1}, {"member": "HCl", "ωB97M-V": -70.1, "PBE0-D3(BJ)": -65.5, "r²SCAN-D4": -66.6, "LC-ωPBE-D3(BJ)": -69.1, "CCSD(T)": -74.0, "ωB97M-V in C-PCM": -86.7}, {"member": "H₂O₂, keeping its O–O bond", "ωB97M-V": -12.2, "PBE0-D3(BJ)": -17.5, "r²SCAN-D4": -30.0, "LC-ωPBE-D3(BJ)": -13.3, "CCSD(T)": -4.1, "ωB97M-V in C-PCM": -14.3}], "agreement": {"margin": 4.0, "all methods": {"on_each_member's_sign": {"agree": 8, "disagree": 0, "too_close_to_tell": 2}, "on_each_pair's_order": {"agree": 38, "disagree": 1, "too_close_to_tell": 6}}, "PBE0-D3(BJ) against ωB97M-V": {"on_each_member's_sign": {"agree": 9, "disagree": 0, "too_close_to_tell": 1}, "on_each_pair's_order": {"agree": 44, "disagree": 0, "too_close_to_tell": 1}, "mean_difference": 1.15, "mean_absolute_difference_as_percent_of_the_mean_size": 7.9, "mean_absolute_difference_in_changes_between_members_as_percent_of_their_mean_size": 11.5}, "r²SCAN-D4 against ωB97M-V": {"on_each_member's_sign": {"agree": 9, "disagree": 0, "too_close_to_tell": 1}, "on_each_pair's_order": {"agree": 43, "disagree": 0, "too_close_to_tell": 2}, "mean_difference": -7.98, "mean_absolute_difference_as_percent_of_the_mean_size": 17.3, "mean_absolute_difference_in_changes_between_members_as_percent_of_their_mean_size": 13.7}, "LC-ωPBE-D3(BJ) against ωB97M-V": {"on_each_member's_sign": {"agree": 9, "disagree": 0, "too_close_to_tell": 1}, "on_each_pair's_order": {"agree": 44, "disagree": 0, "too_close_to_tell": 1}, "mean_difference": 2.19, "mean_absolute_difference_as_percent_of_the_mean_size": 6.4, "mean_absolute_difference_in_changes_between_members_as_percent_of_their_mean_size": 7.9}, "ωB97M-V in C-PCM against ωB97M-V": {"on_each_member's_sign": {"agree": 9, "disagree": 0, "too_close_to_tell": 1}, "on_each_pair's_order": {"agree": 42, "disagree": 1, "too_close_to_tell": 2}, "mean_difference": -3.6, "mean_absolute_difference_as_percent_of_the_mean_size": 21.0, "mean_absolute_difference_in_changes_between_members_as_percent_of_their_mean_size": 30.4}, "CCSD(T) against ωB97M-V": {"on_each_member's_sign": {"agree": 7, "disagree": 0, "too_close_to_tell": 2}, "on_each_pair's_order": {"agree": 32, "disagree": 0, "too_close_to_tell": 4}, "mean_difference": 4.84, "mean_absolute_difference_as_percent_of_the_mean_size": 12.2, "mean_absolute_difference_in_changes_between_members_as_percent_of_their_mean_size": 12.5}}}, {"quantity": "the free energy of the whole reaction with the neutral reagent, between separate molecules with no explicit water at 25 °C, in kJ/mol", "methods_and_checks": ["Each cluster is a free molecule, whose name gives the bond that breaks after a dash, or as atoms 1 and 2 of its SMILES, and one step's rate isn't a film's etch rate. The functionals' values are def2-TZVPD single points by PySCF 2.15.1, in SMD water unless another continuum is named, on B3LYP-D4's structures, which a learned potential proposed, and with B3LYP-D4's vibrations. Any CCSD(T) is Psi4 1.11's DLPNO, with MP2's correction to the basis limit and ωB97M-V's solvation. The separate reactants are the cluster alone, and the etchant with its waters, each at 1 mol/L but for water, which is pure.", "Against eight measured equilibria, ωB97M-V's net reactions are 28 kJ/mol (109%) too favourable for the four in which HF replaces a borate's OH, and 6 (47%) off on average for the rest.", {"for": ["HF"], "about": "Against the NBS tables (Wagman et al., J. Phys. Chem. Ref. Data 11, Suppl. 2, 1982), ωB97M-V in SMD hydrates a lone HF 14 kJ/mol (43%) too weakly, and a water 4 kJ/mol (16%) too strongly, which by itself makes the side with HF too high."}], "members": [{"member": "water", "ωB97M-V": -74.6, "PBE0-D3(BJ)": -73.1, "r²SCAN-D4": -76.9, "LC-ωPBE-D3(BJ)": -74.1, "CCSD(T)": -74.1, "ωB97M-V in C-PCM": -75.5}, {"member": "HF", "ωB97M-V": -139.9, "PBE0-D3(BJ)": -138.0, "r²SCAN-D4": -143.6, "LC-ωPBE-D3(BJ)": -140.1, "CCSD(T)": -140.2, "ωB97M-V in C-PCM": -143.7}, {"member": "H₃PO₄", "ωB97M-V": -130.3, "PBE0-D3(BJ)": -133.7, "r²SCAN-D4": -135.8, "LC-ωPBE-D3(BJ)": -134.1, "CCSD(T)": -131.7, "ωB97M-V in C-PCM": -141.7}, {"member": "HCl", "ωB97M-V": -126.3, "PBE0-D3(BJ)": -128.9, "r²SCAN-D4": -128.2, "LC-ωPBE-D3(BJ)": -127.0, "CCSD(T)": -126.1, "ωB97M-V in C-PCM": -131.5}, {"member": "H₂O₂, keeping its O–O bond", "ωB97M-V": -69.7, "PBE0-D3(BJ)": -66.9, "r²SCAN-D4": -73.4, "LC-ωPBE-D3(BJ)": -67.3, "CCSD(T)": -70.2, "ωB97M-V in C-PCM": -72.7}], "agreement": {"margin": 4.0, "all methods": {"on_each_member's_sign": {"agree": 5, "disagree": 0}, "on_each_pair's_order": {"agree": 7, "disagree": 0, "too_close_to_tell": 3}}, "PBE0-D3(BJ) against ωB97M-V": {"on_each_member's_sign": {"agree": 5, "disagree": 0}, "on_each_pair's_order": {"agree": 9, "disagree": 0, "too_close_to_tell": 1}, "mean_difference": 0.04, "mean_absolute_difference_as_percent_of_the_mean_size": 2.3, "mean_absolute_difference_in_changes_between_members_as_percent_of_their_mean_size": 8.6}, "r²SCAN-D4 against ωB97M-V": {"on_each_member's_sign": {"agree": 5, "disagree": 0}, "on_each_pair's_order": {"agree": 8, "disagree": 0, "too_close_to_tell": 2}, "mean_difference": -3.42, "mean_absolute_difference_as_percent_of_the_mean_size": 3.2, "mean_absolute_difference_in_changes_between_members_as_percent_of_their_mean_size": 4.4}, "LC-ωPBE-D3(BJ) against ωB97M-V": {"on_each_member's_sign": {"agree": 5, "disagree": 0}, "on_each_pair's_order": {"agree": 9, "disagree": 0, "too_close_to_tell": 1}, "mean_difference": -0.36, "mean_absolute_difference_as_percent_of_the_mean_size": 1.4, "mean_absolute_difference_in_changes_between_members_as_percent_of_their_mean_size": 6.9}, "CCSD(T) against ωB97M-V": {"on_each_member's_sign": {"agree": 5, "disagree": 0}, "on_each_pair's_order": {"agree": 8, "disagree": 0, "too_close_to_tell": 2}, "mean_difference": -0.3, "mean_absolute_difference_as_percent_of_the_mean_size": 0.5, "mean_absolute_difference_in_changes_between_members_as_percent_of_their_mean_size": 2.3}, "ωB97M-V in C-PCM against ωB97M-V": {"on_each_member's_sign": {"agree": 5, "disagree": 0}, "on_each_pair's_order": {"agree": 7, "disagree": 0, "too_close_to_tell": 3}, "mean_difference": -4.86, "mean_absolute_difference_as_percent_of_the_mean_size": 4.5, "mean_absolute_difference_in_changes_between_members_as_percent_of_their_mean_size": 11.8}}}]}